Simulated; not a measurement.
{"formula": "LaRhIrGe2", "space_group": "I-4m2", "property": "relaxed structure and formation energy", "method": {"name": "r²SCAN", "program": "dft", "known_error": "On alloys and other crystals with few anions or none in our tests, it missed measured formation enthalpies by 0.05 eV per atom and volumes by 1.5% on average. Its competing phases and elements may have used any of our builds. Put on one zero, their energies agreed within 0.13 meV per atom in nine of ten, but about one magnetic run in fifty ended in another state."}, "notes": ["A learned potential took the relaxation's first steps, and DFT finished it. No distortion of lower symmetry was looked for, except any that an order of spins or orbitals brings, so the crystal may be unstable against one.", "The values with spin–orbit coupling rest on a further run, with no atom moved. All the others leave it out.", "The hull is built from a list of measured and predicted phases of these elements, in the same method. Most of those were relaxed by a learned potential and then loosely by DFT, which in a few left the potential's cell as it was.", "In our tests the cohesive energies of 22 transition metals missed by 0.4 eV per atom on average, and a compound carries its elements' errors in proportion.", "The states at the Fermi level are averaged over about 0.1 eV.", "The formation energy is relative to double hcp La, fcc Rh, fcc Ir and diamond Ge.", "Our list of phases has no other structure of this formula, so none was compared."], "structure": {"cell": {"a": 4.189, "c": 10.66}, "sites": [["La", "2a", 0, 0, 0], ["Rh", "2c", 0, 0.5, 0.25], ["Ir", "2d", 0, 0.5, 0.75], ["Ge", "4e", 0, 0, 0.3721]], "relaxed_in": "r²SCAN", "before_relaxation": {"source": "a calculated one from the Alexandria database", "space_group": "I-4m2", "cell": {"a": 4.219, "c": 10.657}, "sites": [["La", "2a", 0, 0, 0], ["Rh", "2c", 0, 0.5, 0.25], ["Ir", "2d", 0, 0.5, 0.75], ["Ge", "4e", 0, 0, 0.3738]]}}, "values": {"formation_energy_eV_per_atom": -0.919, "energy_above_hull_meV_per_atom": 2, "cohesive_energy_eV_per_atom": 5.77, "band_gap_eV": 0.0, "states_at_fermi_level_per_eV_per_atom": 0.36, "unenhanced_sommerfeld_coefficient_mJ_per_K2_per_mol_of_atoms": 0.85, "density_g_per_cm3": 10.28, "volume_Å3_per_atom": 18.71, "magnetic_order": "none", "formation_energy_with_spin_orbit_eV_per_atom": -0.913, "band_gap_with_spin_orbit_eV": 0.0, "states_at_fermi_level_with_spin_orbit_per_eV_per_atom": 0.36, "dimensions_of_bonding": 3, "is_polar": false, "nearest_neighbours_Å": {"Ir–Ge": 2.47, "Rh–Ge": 2.47, "La–Ge": 3.26}, "neighbours": {"La": "8 Ge at 3.26 Å, 4 Rh at 3.39 Å and 4 Ir at 3.39 Å", "Rh": "4 Ge at 2.47 Å, 4 Ir at 2.96 Å and 4 La at 3.39 Å", "Ir": "4 Ge at 2.47 Å, 4 Rh at 2.96 Å and 4 La at 3.39 Å", "Ge": "2 Rh at 2.47 Å, 2 Ir at 2.47 Å, 1 Ge at 2.73 Å and 4 La at 3.26 Å"}, "lowest_mixture_of_other_formulas": [{"formula": "La2RhIr3Ge4", "space_group": "P-4m2", "share_of_atoms": 0.5, "formation_energy_eV_per_atom": -0.897, "structure_is_from": "Alexandria"}, {"formula": "La2Rh3IrGe4", "space_group": "P-4m2", "share_of_atoms": 0.5, "formation_energy_eV_per_atom": -0.943, "structure_is_from": "the Materials Project"}], "energy_above_that_mixture_meV_per_atom": 2}, "notes_on_the_results": {"notes": ["The relaxed crystal is itself among the listed phases, one from Alexandria.", "No lower state came from starting with parallel or opposed spins."]}, "run_times": {"relaxation_and_ground_state": ["The learned potential PET-MAD, first guess at the structure, which DFT may not use (5 atoms): 12 s on 4 vCPUs (AMD EPYC).", "r²SCAN single point, 10 runs: from 7 s (5 atoms, 400 k-points, light settings) to 25 s (10 atoms, 200 k-points, spin-polarised, light settings) on 4 vCPUs (AMD EPYC), summing to 2.1 min.", "r²SCAN single point (10 atoms, 288 k-points, spin-polarised, light settings): 18 s on 16 vCPUs (AMD EPYC).", "r²SCAN relaxation (5 atoms, 400 k-points, 4 steps): 15 s on 4 vCPUs (AMD EPYC).", "r²SCAN single point with band energies (5 atoms, 512 k-points, bands at 210 k-points): 17 s on 4 vCPUs (AMD EPYC).", "r²SCAN single point with density of states (5 atoms, 243 k-points, 1,944-point k-mesh for the density of states): 13 s on 4 vCPUs (AMD EPYC).", "r²SCAN+SOC single point with density of states (5 atoms, 243 k-points, 1,944-point k-mesh for the density of states): 18 s on 16 vCPUs (AMD EPYC).", "Together these used 22 vCPU-minutes."]}}